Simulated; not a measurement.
{"formula": "La2Ir9B6", "space_group": "P6/mmm", "property": "plasma frequency and Fermi velocity", "method": {"name": "r²SCAN", "program": "The DFT code and BoltzTraP2 26.3.1", "known_error": "In our tests on 28 metals, its plasma frequencies missed the measured ones by 13% in the median and were mostly too high, most of all in the magnets Fe and FeSn, at 1.7 and 2.6 times the measured."}, "notes": ["BoltzTraP2 interpolated the bands from 1122 irreducible k-points. The sums over the Fermi surface are at 300 K, without spin–orbit coupling. The plasma frequency is Drude's, unscreened. All electrons are taken to have one mean free path λ, which isn't calculated. Correlations that make electrons heavier are left out."], "values": {"plasma_frequency_eV": 3.89, "rms_fermi_velocity_1e5_m_per_s": 6.0, "resistivity_times_mean_free_path_1e-16_ohm_m2": 21.9, "lowest_plasma_frequency_eV": 3.35, "highest_plasma_frequency_eV": 4.13, "resistivity_times_mean_free_path_along_best_axis_1e-16_ohm_m2": 19.9, "resistivity_times_mean_free_path_along_worst_axis_1e-16_ohm_m2": 27.2}, "structure": {"cell": {"a": 5.692, "c": 8.584}, "sites": [["La", "2e", 0, 0, 0.2054], ["Ir", "3f", 0.5, 0, 0], ["Ir", "6i", 0.5, 0, 0.3372], ["B", "2d", "1/3", "2/3", 0.5], ["B", "4h", "1/3", "2/3", 0.1672]], "relaxed_in": "r²SCAN", "starting_structure": "a calculated one from the Alexandria database"}, "ground_state": {"method": "r²SCAN", "program": "dft", "energy_above_hull_meV_per_atom": 0, "magnetic_order": "none"}, "notes_on_the_results": {"notes": ["The plasma frequency is 4.13 eV in the ab plane and 3.35 along c, with a root mean square of 3.89. On their own k-mesh, these sums have 0.23 states per eV and atom at the Fermi level.", "The resistivity times λ is 19.9 × 10⁻¹⁶ Ω m² in the ab plane and 27.2 along c, with a harmonic mean of 21.9."]}, "run_times": {"this_property": ["r²SCAN single point with band energies, 10 runs (17 atoms, 245 k-points): from 7 s (bands at 40 k-points) to 31 s (bands at 320 k-points) on 16 vCPUs (AMD EPYC), summing to 3.7 min.", "BoltzTraP2, band interpolation and Boltzmann transport, 5 runs (17 atoms, 6 bands): from 8 s (40 irreducible k-points) to 23 s (1,122 irreducible k-points) on 4 vCPUs (AMD EPYC), summing to 64 s.", "Together these used 64 vCPU-minutes."]}}